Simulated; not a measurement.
{"formula": "BaIrGe3", "space_group": "I4mm", "property": "surface energy and work function", "of": {"face": "(1 0 0)", "termination": "BaIrGe3, with BaIrGe3 at 2.28 Å beneath it as cut"}, "method": {"name": "r²SCAN on a slab", "program": "dft", "known_error": "In our r²SCAN tests, work functions were 0.2 eV too low on average and up to 0.7 (37 faces of 16 crystals), and five elements' mean surface energies within 21% of measurement; compounds' are untested."}, "notes": ["The surface stress is rough: in our test on one face of a metal, it went from 0.8 to 1.9 N/m with the mesh and the thickness.", "The cut breaks 17.1 Ba–Ge (3.35 to 3.45 Å), 8.6 Ba–Ir (3.58 Å), 4.3 Ge–Ge (2.80 Å) and 4.3 Ir–Ge (2.51 Å) bonds per nm², for the two new faces together.", "The slab is bare and stoichiometric. A learned potential (PET-OMat) chose its cut and starting positions, from which r²SCAN relaxed it. A reconstruction may have been missed, and no other thickness was tried.", "The values leave out spin–orbit coupling."], "structure": {"cell": {"a": 4.565, "c": 10.23}, "sites": [["Ba", "2a", 0, 0, 0], ["Ir", "2a", 0, 0, 0.3482], ["Ge", "2a", 0, 0, 0.5883], ["Ge", "4b", 0, 0.5, 0.2473]], "relaxed_in": "r²SCAN", "starting_structure": "a calculated one from the Materials Project", "slab": {"atoms": 30, "thickness_A": 13.7, "surface_cell": {"a": 4.56, "b": 10.23, "gamma": 90.0}}}, "values": {"surface_energy_J_per_m2": 0.86, "work_function_eV": 3.59, "tensile_surface_stress_averaged_over_directions_N_per_m": 1.4, "outer_atoms_move_out_from_slab_middle_A": {"Ba": 0.13, "Ir": -0.2, "Ge": {"least": -0.14, "greatest": 0.05}}}, "ground_state": {"method": "r²SCAN", "program": "dft", "energy_above_hull_meV_per_atom": 0, "magnetic_order": "none"}, "run_times": {"this_property": ["The learned potential PET-OMat, first guess at the structure, which DFT may not use (5 atoms): 8 s on 4 vCPUs (Intel Xeon).", "The learned potential PET-OMat, screening and relaxations of candidate slabs, 3 runs (at most 112 atoms): from 27 s (1 face) to 2.2 min (12 faces) on 16 vCPUs, summing to 3.4 min.", "r²SCAN relaxation in a fixed cell, 5 runs (cell with vacuum): from 17 s (15 atoms, 64 k-points, 5 steps) to 3.5 min (40 atoms, 30 k-points, 9 steps) on 16 vCPUs, summing to 6.5 min.", "r²SCAN single point, 7 runs: from 40 s (10 atoms, 1,053 k-points) to 2.8 min (40 atoms, 63 k-points, cell with vacuum) on 16 vCPUs (AMD EPYC), summing to 8.4 min.", "r²SCAN single point, 3 runs: from 29 s (15 atoms, 144 k-points, cell with vacuum) to 52 s (5 atoms, 2,304 k-points) on 4 vCPUs (AMD EPYC), summing to 2.0 min.", "Together these used 5.0 vCPU-hours.", "These runs were for 5 cuts of its faces together."]}}